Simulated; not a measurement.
{"formula": "Pd3CuGa4", "space_group": "R3", "property": "plasma frequency and Fermi velocity", "method": {"name": "r²SCAN", "program": "The DFT code and BoltzTraP2 26.3.1", "known_error": "In our tests on 28 metals, its plasma frequencies missed the measured ones by 13% in the median and were mostly too high, most of all in the magnets Fe and FeSn, at 1.7 and 2.6 times the measured."}, "notes": ["BoltzTraP2 interpolated the bands from 342 irreducible k-points. The sums over the Fermi surface are at 300 K, without spin–orbit coupling. The plasma frequency is Drude's, unscreened. All electrons are taken to have one mean free path λ, which isn't calculated. Correlations that make electrons heavier are left out."], "values": {"plasma_frequency_eV": 4.97, "rms_fermi_velocity_1e5_m_per_s": 9.23, "resistivity_times_mean_free_path_1e-16_ohm_m2": 19.0, "lowest_plasma_frequency_eV": 4.56, "highest_plasma_frequency_eV": 5.16, "resistivity_times_mean_free_path_along_best_axis_1e-16_ohm_m2": 17.5, "resistivity_times_mean_free_path_along_worst_axis_1e-16_ohm_m2": 22.8}, "structure": {"cell": {"a": 6.896, "c": 8.434}, "sites": [["Pd", "9b", 0.0229, 0.7565, 0], ["Cu", "3a", 0, 0, 0.525], ["Ga", "3a", 0, 0, 0.2255], ["Ga", "9b", 0.101, 0.3929, 0.4349]], "relaxed_in": "r²SCAN", "starting_structure": "a calculated one, made by putting other elements into a structure from the Materials Project or the Crystallography Open Database and relaxing it with the learned potential PET-OMat"}, "ground_state": {"method": "r²SCAN", "program": "dft", "energy_above_hull_meV_per_atom": 6, "magnetic_order": "none"}, "notes_on_the_results": {"notes": ["The plasma frequency is 5.16 eV in the ab plane and 4.56 along c, with a root mean square of 4.97. On their own k-mesh, these sums have 0.16 states per eV and atom at the Fermi level.", "The resistivity times λ is 17.5 × 10⁻¹⁶ Ω m² in the ab plane and 22.8 along c, with a harmonic mean of 19.0."]}, "run_times": {"this_property": ["r²SCAN single point with band energies (8 atoms, 432 k-points, bands at 120 k-points): 31 s on 4 vCPUs (AMD EPYC).", "r²SCAN single point with band energies, 2 runs (8 atoms, 432 k-points): 13 s (bands at 342 k-points) and 20 s (bands at 320 k-points) on 16 vCPUs (AMD EPYC).", "BoltzTraP2, band interpolation and Boltzmann transport, 2 runs (8 atoms, 4 bands): 7 s (342 irreducible k-points) and 9 s (120 irreducible k-points) on 4 vCPUs (AMD EPYC).", "Together these used 12 vCPU-minutes."]}}